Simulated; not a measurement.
{"formula": "Sr4BiI5", "space_group": "C2/m", "property": "point defect", "of": {"defect": "interstitial I"}, "method": {"name": "r²SCAN+rVV10 supercell at one k-point, searched from several starting structures in PBEsol, corrected for its size, and set against HSE06's band edges", "program": "VASP 6.6.1, with our DFT code for the band edges and the permittivity, and pydefect 0.10.1 for the correction"}, "notes": ["Charges from +1 to −1 were calculated, in a supercell of 50 atoms whose images lie 12.5 Å apart. There, at one mean-value k-point, away from Γ, VASP relaxed nine defect structures with PBEsol, and then, with r²SCAN+rVV10, the best at each charge that the defect held. A relaxation stops, often at its first step in the second functional, once it is predicted to gain under 4 meV more in the first or 8 meV in the second, and that gain is counted. One that runs out of steps may have up to 50 meV left. The size correction (after Kumagai and Oba) uses a static permittivity of 6.2 to 8.0 by axis.", "Only its likeliest places were calculated, so a lower one may have been missed. Only the nearest neighbours are listed, so longer bonds may be left out.", "The remaining notes are on the crystal's structure and ground state.", "Without spin–orbit coupling, the gap in r²SCAN+rVV10 of a compound of Pb, Bi or Po can be far wider than the real one, as it is in PbTe and Bi₂Te₃.", "With spin–orbit coupling a gap in r²SCAN+rVV10 is usually too narrow, so it needn't be nearer the real one than the gap without."], "caution": "Some of these results are doubtful; see the notes after them.", "structure": {"cell": {"a": 20.584, "b": 4.78, "c": 9.294, "beta": 106.03}, "sites": [["Sr", "4i", 0.1651, 0, 0.1063], ["Sr", "4i", 0.4955, 0, 0.7559], ["Bi", "2a", 0, 0, 0], ["I", "2c", 0, 0, 0.5], ["I", "4i", 0.3322, 0, 0.1509], ["I", "4i", 0.3278, 0, 0.6485]], "relaxed_in": "r²SCAN+rVV10", "starting_structure": "a calculated one from the Open Quantum Materials Database"}, "values": {"stable_charges": null, "transition_levels": null, "formation_energy_with_fermi_level_at_valence_band_top_eV": null, "formation_energy_with_fermi_level_in_mid_gap_eV": null}, "ground_state": {"method": "r²SCAN+rVV10", "program": "our DFT code", "energy_above_hull_meV_per_atom": 7, "magnetic_order": "none"}, "notes_on_the_results": {"notes": ["The band edges are HSE06's, by our DFT code, 2.0 eV apart. Aligned by the mean electrostatic potential, HSE06's valence-band top lies 0.19 eV below r²SCAN+rVV10's, and its conduction-band bottom 0.18 eV above r²SCAN+rVV10's, whose gap is 1.61 eV with the supercell's settings. These values leave out spin–orbit coupling, which narrows the ground state's gap by 0.28 eV. Unless it is said below, a deep level stays put while those edges move, so its depth changes by that edge's shift.", "The defect's levels aren't settled, since at a charge of +1 the whole cell rearranged. Started from the same rearrangement, the perfect supercell gains nothing that matters in PBEsol, so the rearrangement is the defect's own, and reaches too far for this cell.", "The study goes on without counting those runs of the defect, so none of the numbers below is settled. As the Fermi level rises through the gap, the defect's charge goes from 0 to −1. (0/−1) is shallow: no deeper state of its hole was found, and a hydrogen-like model with a calculated band mass of 0.59 free-electron masses binds it by roughly 0.15 eV.", "At a charge of −1, it has 3 Sr at 3.37 to 3.56 Å and 5 I at 3.60 to 3.93 Å, and one I atom has moved 1.8 Å away from it.", "Formation energy, not settled: 0.98 eV with the Fermi level in mid-gap (1.82 eV at the valence-band top and −0.01 eV at the conduction-band bottom), under the conditions of growth that favour the defect most, with a chemical potential, counted from the element at 0 K, of −1.96 eV for I, in equilibrium with solid SrI₂ from the Materials Project, solid Sr₃BiI₃ from Alexandria and solid SrBiI from Alexandria. Under the conditions that favour it least, it costs 0.96 eV more. Where the energy is below zero, the defect would form until it had moved the Fermi level. These energies put the crystal 7 meV per atom above its competing phases of other formulas, which is within the functional's error, so it is taken as level with them, which narrows the chemical potentials' range or fixes them.", "At a charge of +1 at least one starting structure didn't settle, or rearranged the whole cell, and is left out.", "These further numbers aren't settled. A state at a charge of 0 isn't counted, since some of the charge is in a band. Another state at a charge of +1 isn't counted, since the whole cell rearranged. If they are counted, then by r²SCAN+rVV10's own states, at +1, 0 and −1, (0/−1) lies 0.05 eV inside the valence band, and (+1/−1) lies 0.05 eV above the valence-band top. A carrier in a wide orbital is counted from its band edge there, and moves with it from r²SCAN to HSE06. The energy of so spread a hole depends on the cell. At its one k-point, the perfect crystal's highest filled level lies 0.10 eV below the valence-band top."], "on_the_method": {"known_error": "This sort of defect wasn't checked systematically, but donors' levels deeper than 0.1 eV were 0.4 eV from measured ones on average, and anion vacancies' 0.6 eV; formation energies were 0.5 eV off for Schottky and Frenkel pairs, nearly all in halides, and a like calculation of neutral oxygen vacancies was 0.8 eV off."}}, "run_times": {"this_property": ["Our DFT code, r²SCAN single point, 2 runs (10 atoms): 7 s (24 k-points) and 32 s (96 k-points) on 4 vCPUs.", "Our DFT code, r²SCAN single point with band energies (10 atoms, 24 k-points, bands at 74 k-points): 14 s on 16 vCPUs (Intel Xeon).", "Our DFT code, r²SCAN single point with band energies, 2 runs (10 atoms): 13 s (48 k-points, bands at 4 k-points) and 30 s (24 k-points, bands at 37 k-points) on 4 vCPUs (Intel Xeon).", "Our DFT code, HSE06 single point with band energies (10 atoms, 30 k-points, bands at 2 k-points): 2.5 min on 16 vCPUs (Intel Xeon).", "Our DFT code, r²SCAN DFPT Γ-point phonons, permittivity and Born charges with their ground state (10 atoms, 36 k-points, further k-points of its own for the field's response): 2.2 min on 16 vCPUs (Intel Xeon).", "pydefect, finite-size charge corrections, 13 runs: 2 to 3 s each on 4 vCPUs, summing to 29 s.", "Its runs, timed or not, include those on the perfect crystal, and any on an element, but not those behind its hull of competing phases."]}}